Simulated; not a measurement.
{"formula": "Ag3Zn", "space_group": "I4/mmm", "property": "plasma frequency and Fermi velocity", "method": {"name": "r²SCAN", "program": "The DFT code and BoltzTraP2 26.3.1", "known_error": "In our tests on 28 metals, its plasma frequencies missed the measured ones by 13% in the median and were mostly too high, most of all in the magnets Fe and FeSn, at 1.7 and 2.6 times the measured."}, "notes": ["BoltzTraP2 interpolated the bands from 278 irreducible k-points. The sums over the Fermi surface are at 300 K, without spin–orbit coupling. The plasma frequency is Drude's, unscreened. All electrons are taken to have one mean free path λ, which isn't calculated. Correlations that make electrons heavier are left out."], "values": {"plasma_frequency_eV": 9.13, "rms_fermi_velocity_1e5_m_per_s": 14.2, "resistivity_times_mean_free_path_1e-16_ohm_m2": 8.5, "lowest_plasma_frequency_eV": 8.98, "highest_plasma_frequency_eV": 9.43, "resistivity_times_mean_free_path_along_best_axis_1e-16_ohm_m2": 8.09, "resistivity_times_mean_free_path_along_worst_axis_1e-16_ohm_m2": 8.72}, "structure": {"cell": {"a": 4.029, "c": 8.117}, "sites": [["Ag", "2a", 0, 0, 0], ["Ag", "4d", 0, 0.5, 0.25], ["Zn", "2b", 0, 0, 0.5]], "relaxed_in": "r²SCAN", "starting_structure": "a calculated one from the Materials Project"}, "ground_state": {"method": "r²SCAN", "program": "dft", "energy_above_hull_meV_per_atom": 18, "magnetic_order": "none"}, "notes_on_the_results": {"notes": ["The plasma frequency is 8.98 eV in the ab plane and 9.43 along c, with a root mean square of 9.13. On their own k-mesh, these sums have 0.26 states per eV and atom at the Fermi level.", "The resistivity times λ is 8.72 × 10⁻¹⁶ Ω m² in the ab plane and 8.09 along c, with a harmonic mean of 8.50."]}, "run_times": {"this_property": ["r²SCAN single point with band energies, 3 runs (4 atoms, 800 k-points): from 12 s (bands at 105 k-points) to 28 s (bands at 320 k-points) on 4 vCPUs (Intel Xeon), summing to 57 s.", "BoltzTraP2, band interpolation and Boltzmann transport, 2 runs (4 atoms, 3 bands): 7 s (105 irreducible k-points) and 7 s (278 irreducible k-points) on 4 vCPUs (AMD EPYC).", "Together these used 4.7 vCPU-minutes."]}}